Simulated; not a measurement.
{"formula": "Tb3NiSi2", "space_group": "Pnma", "property": "Bader charges", "method": {"name": "r²SCAN, with Bader's analysis of the density", "program": "our DFT code", "known_error": "In our tests on ten compounds of lanthanides with 4f in the core, our DFT code's charge on the lanthanide was 0.03 to 0.08 e higher than VASP's, and no other element's differed by more."}, "notes": ["Sites are numbered by element in the order of the structure's list, and are given only where an element's atoms differ by 0.05 e or more.", "A Bader charge is not an oxidation state: in a salt it's usually smaller, and in an alloy it also counts how the atoms share the space.", "Our own script averages the atoms' charges, and gives any maximum of the density on a bond between two like atoms of a non-metal or metalloid to those atoms.", "Electrons between the atoms, as in an electride, count as an atom's unless the density has a maximum there.", "The remaining notes are on the crystal's structure and ground state.", "Tb is calculated as trivalent, with its 4f electrons held in the core, so their moment and levels are left out. Its PAW file is pslibrary's, regenerated with an added f projector that was set by agreement with VASP."], "caution": "The crystal's structure or ground state is in some doubt; see the notes after the results.", "structure": {"cell": {"a": 11.323, "b": 4.119, "c": 11.301}, "sites": [["Tb", "4c", 0.0598, 0.25, 0.1251], ["Tb", "4c", 0.2149, 0.25, 0.8034], ["Tb", "4c", 0.3823, 0.25, 0.0576], ["Ni", "4c", 0.1285, 0.25, 0.3652], ["Si", "4c", 0.3021, 0.25, 0.493], ["Si", "4c", 0.4741, 0.25, 0.8137]], "relaxed_in": "r²SCAN", "starting_structure": "a calculated one from the Materials Project"}, "values": {"mean_charges_e": {"Tb": 1.42, "Ni": -0.99, "Si": -1.64}, "charges_of_unlike_sites_e": {"Tb1": 1.46, "Tb2": 1.39, "Tb3": 1.42, "Si1": -1.8, "Si2": -1.49}, "mean_basin_volumes_Å3": {"Tb": 19.1, "Ni": 18.0, "Si": 28.3}}, "ground_state": {"method": "r²SCAN", "program": "our DFT code", "energy_above_hull_meV_per_atom": 0, "magnetic_order_without_4f_moments": "ferromagnetic", "kind_of_order_is_decided_in_this_method": false}, "notes_on_the_results": {"notes": ["The remaining notes are on the crystal's structure and ground state.", "The magnetic order is undecided, since a rougher run with opposed spins, which are slight within the atomic spheres, ended near or below parallel spins and wasn't followed up. DFT often gives a metal weak moments, outside its 4f shells, that the real one lacks, so this one's may not be real. In the real crystal, ordered 4f spins can induce such weak moments, and set their order."]}, "run_times": {"this_property": ["Our DFT code, r²SCAN single point with Bader charges (24 atoms, 192 k-points, spin-polarised): 2.1 min on 16 vCPUs (AMD EPYC)."]}}